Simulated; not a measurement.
{"formula": "MgS", "space_group": "F-43m", "property": "doping limits", "method": {"name": "r²SCAN supercells of the charged native defects, at one k-point, corrected for their size, and set against HSE06's band edges", "program": "VASP 6.6.1, with our DFT code for the band edges and the permittivity, and pydefect 0.10.1 for the correction", "known_error": "Where two crystals' limits differed by 0.75 eV or more, the one with the lower value had reached the higher measured carrier density in 26 of 26 p-type pairs, mostly against three oxides, and 36 of 47 n-type ones, and in wide gaps the limits can be too hopeful by 0.7 eV or more."}, "notes": ["The limits are from vacancies of Mg and S; interstitial Mg and S; the antisites S on Mg and Mg on S. Net charges are in brackets, with any spin. With its electrons paired, each is taken at its usual charges, or, if it has none, at growing charges of both signs, up to one that is too great for it, and beyond 4 only as far as its ions' full charges lead. Unpaired electrons are tried where one of those states has a level for them. A listed state needn't be the defect's stable one anywhere in the gap, and at a high charge may include carriers that the host traps beside it. The supercell has 54 atoms, and its images lie 12.0 Å apart. There, at one mean-value k-point, away from Γ, VASP relaxed 37 defect structures with PBEsol, and then, with r²SCAN, each defect's best at each charge that it held. A relaxation stops, often at its first step in the second functional, once it is predicted to gain under 4 meV more in the first or 8 meV in the second, and that gain is counted. One that runs out of steps may have up to 50 meV left. The size correction (after Kumagai and Oba) uses a static permittivity of 6.2.", "A limit is the Fermi level at which the first of these native defects costs nothing, and says nothing of whether a dopant dissolves or is shallow.", "The remaining notes are on the crystal's structure and ground state.", "The gap in r²SCAN is typically 20 to 30% too narrow, by our tests."], "structure": {"cell": {"a": 5.663}, "sites": [["Mg", "4a", 0, 0, 0], ["S", "4c", 0.25, 0.25, 0.25]], "relaxed_in": "r²SCAN", "starting_structure": "a calculated one from the Open Quantum Materials Database"}, "values": {"host_band_gap_eV": 4.53, "p_type_limit_above_valence_band_eV": 0.51, "n_type_limit_below_conduction_band_eV": -0.6, "growth_for_these_limits": "the best for each doping"}, "ground_state": {"method": "r²SCAN", "program": "our DFT code", "energy_above_hull_meV_per_atom": 31, "magnetic_order": "none"}, "notes_on_the_results": {"notes": ["Aligned by the mean electrostatic potential, HSE06's valence-band top lies 0.44 eV below r²SCAN's, and its conduction-band bottom 0.04 eV below r²SCAN's, whose gap is 4.13 eV with the supercell's settings. The chemical potentials are bounded by the crystal's competing phases, calculated in our DFT code with r²SCAN at 0 K. Any lower form of its own formula is ignored.", "p-type limit: 0.51 eV, counted from the valence-band top into the gap. With the Fermi level there, interstitial Mg (2+) costs nothing. This is in the growth that favours p-type doping most, with chemical potentials, counted from the elements at 0 K, of −3.24 eV for Mg and −0.05 eV for S, in equilibrium with solid MgS₂ (structure by analogy). The limit depends on how stable solid MgS₂ really is, for which only a predicted structure was used.", "In that growth, with the Fermi level at the valence-band top, the formation energies, in the order in which the donors would pin it, are −1.02 eV for interstitial Mg (2+), 0.07 eV for the S vacancy (2+), 0.43 eV for S on Mg (2+), 1.04 eV for S on Mg (3+, spin 1/2), 1.49 eV for Mg on S (4+), 2.05 eV for S on Mg (4+), 2.34 eV for Mg on S (3+, spin 1/2), 1.07 eV for S on Mg (+, spin 1/2), 3.45 eV for Mg on S (2+), 2.31 eV for the S vacancy (+, spin 1/2) and 6.89 eV for Mg on S (+, spin 1/2). Where a defect costs more at a greater charge, by these energies it never takes that charge with the Fermi level in the gap. Interstitial Mg (2+) has 4 S at 2.39 Å.", "n-type limit: −0.60 eV, counted from the conduction-band bottom into the gap, and so inside the band. Only with the Fermi level there would the Mg vacancy (2−) cost nothing. This is in the growth that favours n-type doping most, with chemical potentials, counted from the elements at 0 K, of 0.00 eV for Mg and −3.29 eV for S, in equilibrium with elemental Mg.", "In that growth, with the Fermi level at the conduction-band bottom, the formation energies, in the order in which the acceptors would pin it, are 1.20 eV for the Mg vacancy (2−), 2.45 eV for the S vacancy (2−), 1.60 eV for the S vacancy (−, spin 1/2), 3.49 eV for interstitial S (2−), 4.79 eV for Mg on S (2−), 5.70 eV for S on Mg (2−), 3.62 eV for the Mg vacancy (−, spin 1/2), 4.21 eV for Mg on S (−, spin 1/2), 4.56 eV for interstitial S (−, spin 1/2) and 7.14 eV for S on Mg (−, spin 1/2). Where a defect costs more at a greater charge, by these energies it never takes that charge with the Fermi level in the gap. For S on Mg (4−) there is only a rough estimate from PBEsol, by which it would pin the Fermi level later. Around the Mg vacancy (2−), its 4 nearest S (at first 2.45 Å away) move by under 0.05 Å on average.", "HSE06 often falls short in a gap this wide. DD-RSH-CAM, a hybrid whose exact exchange follows the crystal's screening in r²SCAN, puts the band edges 5.6 eV apart, by our DFT code and without spin–orbit coupling. With its edges in place of HSE06's, the same defects would give a p-type limit of 1.22 eV and an n-type limit of −0.23 eV. In our tests on four oxides and nitrides, published n-type limits lay within about 0.2 eV of DD-RSH-CAM's, and three p-type ones between the two hybrids'.", "Mg on S (4−) and Mg on S (3−) are left out, since each doesn't hold that charge here, and gives electrons to the conduction band or to distant atoms.", "The remaining notes are on the crystal's structure and ground state.", "The crystal lies 31 meV per atom above another structure of this formula, a measured one (COD 9008672) in space group Fm-3m."]}, "run_times": {"this_property": ["Our DFT code, r²SCAN single point (2 atoms, 6×6×6 k-mesh): 3 s on 4 vCPUs (Intel Xeon Platinum 8488C).", "Our DFT code, HSE06 single point with band energies (2 atoms, 5×5×5 k-mesh, bands at 2 k-points): 6 s on 16 vCPUs (AMD EPYC).", "Our DFT code, r²SCAN single point with band energies (2 atoms, 7×7×7 k-mesh, bands at 4 k-points): 3 s on 4 vCPUs (AMD EPYC 9R45).", "Our DFT code, r²SCAN DFPT Γ-point phonons, permittivity and Born charges with their ground state (2 atoms, 6×6×6 k-mesh, further k-points of its own for the field's response): 6 s on 4 vCPUs (Intel Xeon 6975P-C).", "pydefect, finite-size charge corrections, 58 runs: 2 to 4 s each on 4 vCPUs (AMD EPYC), summing to 2.6 min.", "Our DFT code, r²SCAN DFPT permittivity and Born charges with their ground state (2 atoms, 6×6×6 k-mesh, further k-points of its own for the field's response): 6 s on 4 vCPUs (Intel Xeon Platinum 8488C).", "Our DFT code, RPA@r²SCAN dielectric matrix at one q-point with its ground state (2 atoms, 2×2×2 k-mesh, 407 empty bands, 150 eV screening cutoff): 2 s on 4 vCPUs (AMD EPYC).", "Our DFT code, DD-RSH-CAM single point (2 atoms, 5×5×5 k-mesh): 3 s on 16 vCPUs (AMD EPYC).", "Our DFT code, DD-RSH-CAM's screened stand-in single point with band energies (2 atoms, 5×5×5 k-mesh, bands at 2 k-points): 5 s on 16 vCPUs (AMD EPYC).", "Its runs, timed or not, include those on the perfect crystal, and any on an element, but not those behind its hull of competing phases."]}}